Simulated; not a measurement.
{"formula": "TiBiSb", "space_group": "Ima2", "property": "plasma frequency and Fermi velocity", "method": {"name": "r²SCAN", "program": "The DFT code and BoltzTraP2 26.3.1", "known_error": "In our tests on 28 metals, its plasma frequencies missed the measured ones by 13% in the median and were mostly too high, most of all in the magnets Fe and FeSn, at 1.7 and 2.6 times the measured."}, "notes": ["BoltzTraP2 interpolated the bands from 1728 irreducible k-points. The sums over the Fermi surface are at 300 K, without spin–orbit coupling. The plasma frequency is Drude's, unscreened. All electrons are taken to have one mean free path λ, which isn't calculated. Correlations that make electrons heavier are left out."], "structure": {"cell": {"a": 5.864, "b": 6.854, "c": 6.849}, "sites": [["Ti", "4a", 0, 0, 0], ["Bi", "4b", 0.25, 0.1512, 0.3502], ["Sb", "4b", 0.25, 0.6579, 0.1588]], "relaxed_in": "r²SCAN", "starting_structure": "a calculated one from the Open Quantum Materials Database"}, "values": {"plasma_frequency_eV": 1.8, "rms_fermi_velocity_1e5_m_per_s": 3.48, "resistivity_times_mean_free_path_1e-16_ohm_m2": 56.7, "lowest_plasma_frequency_eV": 1.61, "highest_plasma_frequency_eV": 2.11, "resistivity_times_mean_free_path_along_best_axis_1e-16_ohm_m2": 40.6, "resistivity_times_mean_free_path_along_worst_axis_1e-16_ohm_m2": 70.7}, "ground_state": {"method": "r²SCAN", "program": "dft", "energy_above_hull_meV_per_atom": 102, "magnetic_order": "none"}, "notes_on_the_results": {"notes": ["The plasma frequency is 2.11 eV along a, 1.62 along c and 1.61 along b, with a root mean square of 1.80. On their own k-mesh, these sums have 0.23 states per eV and atom at the Fermi level.", "The resistivity times λ is 40.6 × 10⁻¹⁶ Ω m² along a, 70.6 along c and 70.7 along b, with a harmonic mean of 56.7.", "The remaining notes are on the crystal's structure and ground state.", "Spin–orbit coupling takes the ground state's density of states at the Fermi level from 0.27 to 0.34 per eV per atom."]}, "run_times": {"this_property": ["r²SCAN single point with band energies (6 atoms, 7×7×7 k-mesh, bands at 89 k-points): 19 s on 4 vCPUs (AMD EPYC).", "r²SCAN single point with band energies, 6 runs (6 atoms, 7×7×7 k-mesh): from 12 s (bands at 244 k-points) to 34 s (bands at 1,728 k-points) on 16 vCPUs (AMD EPYC), summing to 1.8 min.", "BoltzTraP2, band interpolation and Boltzmann transport, 4 runs (6 atoms, 5 bands): from 3 s (89 irreducible k-points) to 16 s (1,728 irreducible k-points) on 4 vCPUs (Intel Xeon), summing to 26 s.", "Together these used 32 vCPU-minutes."]}}